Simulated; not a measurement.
{"formula": "Sc4Cu2ZnGa", "space_group": "R-3m", "property": "orbital make-up of the electronic states", "method": {"name": "r²SCAN, with Löwdin's projections of the states", "program": "our DFT code", "known_error": "In our tests on 61 crystals, our DFT code and VASP agreed within 0.05 eV on a centre and 1 point on a share nine times in ten, but another choice of orbitals often changes a share by 10 to 60% of itself, and typically moves a centre by 0.1 eV, or by 0.3 for an early metal's d and 0.7 for a metal's p."}, "notes": ["Our DFT code projects the states on free atoms' orbitals, made orthogonal by Löwdin's method, and our own script averages over energy, so counts and shares are approximate.", "A shell's centre is the mean energy of the middle 80% of its filled states, over all its element's atoms, and its marks are the means around their 10% and 90% points. Its count includes its share of the bonds, so a formally empty shell has one too.", "In our tests against measurement (in arXiv:1505.05245 and arXiv:2007.11150), r²SCAN put the d states of Zn and Cd 1.6 to 3.2 eV too high.", "Energies are from the Fermi level, and states are counted down to −12 eV, or −17 for Sc 3d, Zn 3d, Ga 4s and Ga 4p. A shell may have gaps between its marks, so its centre is a mean and needn't be a level. Weight in a distant band can pull a mark far out, and the centre too.", "Densities of states are of both spins, and are converged to about 5%, except beside narrow peaks and in dips. Those at the Fermi level are averaged over about 0.1 eV, so beside a steep edge they take in its tail.", "The rest of the states lies in shells that aren't named, such as most elements' outer s, or in no orbital, as between the atoms. Most metals' empty p shells aren't projected on, so their neighbours' counts and shares take in part of that weight.", "The d shell of Sc is wide enough to take in part of the neighbours' states, so its weight in the filled states and at the Fermi level can be too high."], "values": {"filled_shells": {"Sc 3d": {"electrons_per_atom": 1.9, "centre_eV": -1.8, "lower_mark_eV": -4.5, "upper_mark_eV": -0.2}, "Cu 3d": {"electrons_per_atom": 9.7, "centre_eV": -3.2, "lower_mark_eV": -3.5, "upper_mark_eV": -2.7}, "Zn 3d": {"electrons_per_atom": 9.9, "centre_eV": -7.25, "lower_mark_eV": -7.3, "upper_mark_eV": -7.2}, "Ga 4s": {"electrons_per_atom": 1.3, "centre_eV": -6.6, "lower_mark_eV": -7.8, "upper_mark_eV": -3.3}, "Ga 4p": {"electrons_per_atom": 3.0, "centre_eV": -2.2, "lower_mark_eV": -4.5, "upper_mark_eV": -0.6}}, "states_at_the_fermi_level_per_eV_per_atom": 0.63, "mean_states_per_eV_per_atom_in_ranges_from_the_fermi_level": {"−1.5 to 0 eV": 0.63, "−0.3 to 0 eV": 0.66, "0 to 0.3 eV": 0.68, "0 to 1.5 eV": 0.84}, "shares_at_the_fermi_level_percent": {"Sc 3d": 66, "Ga 4p": 8, "Cu 3d": 6, "the rest": 19}, "states_at_the_fermi_level_per_eV_per_atom_of_its_element": {"Sc 3d": 0.83, "Cu 3d": 0.15, "Zn 3d": 0.014, "Ga 4s": 0.013, "Ga 4p": 0.43}}, "structure": {"cell": {"a": 4.653, "c": 22.825}, "sites": [["Sc", "6c", 0, 0, 0.1245], ["Sc", "6c", 0, 0, 0.3745], ["Cu", "6c", 0, 0, 0.2518], ["Zn", "3a", 0, 0, 0], ["Ga", "3b", 0, 0, 0.5]], "relaxed_in": "r²SCAN", "starting_structure": "a calculated one from the Alexandria database"}, "ground_state": {"method": "r²SCAN", "program": "our DFT code", "energy_above_hull_meV_per_atom": 10, "magnetic_order": "none"}, "notes_on_the_results": {"notes": ["Within 1.5 eV of the Fermi level the density of states, per eV and atom and averaged over about 0.1 eV, is highest (1.22) at +1.35 eV. Within 1.5 eV of the Fermi level it is lowest (0.25) at +0.85 eV."]}, "run_times": {"this_property": ["Our DFT code, r²SCAN single point with density of states (8 atoms, 9×9×9 k-mesh, 17×17×17 k-mesh for the density of states): 25 s on 16 vCPUs (AMD EPYC)."]}}